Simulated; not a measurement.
{"formula": "CoMnSc2O6", "space_group": "P2_1/c", "property": "magnetic ground state among collinear orders", "method": {"name": "r²SCAN+U (U = 2.3 eV on Co and 1.7 eV on Mn)", "program": "dft", "known_error": "On oxides and halides with a U in our tests, it told rightly whether a magnet has a net moment or is an antiferromagnet in 158 of 184, missed measured ordered moments by 0.3 μB on average, and gave an order to 10 of 11 that really have none. Its competing phases and elements may have used one too. Put on one zero, their energies agreed within 0.13 meV per atom in nine of ten, but about one magnetic run in fifty ended in another state."}, "notes": ["The moments are spins alone, and a site's is that within a sphere whose radius is about 0.4 of its atom's shortest bond.", "A label such as O1 counts that element's sites, in the structure's order.", "In our tests on oxides, the gap in r²SCAN with a U missed measured ones by 0.5 eV on average, and was about as often too wide as too narrow."], "caution": "Some of these results are doubtful; see the notes after them.", "values": {"magnetic_order": "ferromagnetic", "kind_of_order_is_decided_in_this_method": true, "net_moment_μB_per_formula_unit": 6.0, "magnetisation_T": 0.7, "site_moments_μB": {"Co": 2.54, "Mn": 2.67, "O1": 0.04, "O2": 0.03}, "list_of_orders": [{"order": "parallel spins", "energy_meV_per_magnetic_atom": 0}, {"order": "spins opposed in none of the Co–Mn pairs at 3.66 Å and half at 3.74 Å", "energy_meV_per_magnetic_atom": 1.2}, {"order": "spins opposed in half of the Co–Mn pairs at 3.66 Å and half at 3.74 Å", "energy_meV_per_magnetic_atom": 2.4}, {"order": "spins opposed in none of the Co–Mn pairs at 3.66 Å and all at 3.74 Å", "energy_meV_per_magnetic_atom": 2.6}, {"order": "spins opposed in all of the Co–Mn pairs at 3.66 Å and none at 3.74 Å", "energy_meV_per_magnetic_atom": 17.5}, {"order": "Co opposed to Mn (spins opposed in all of the Co–Mn pairs at 3.66 Å and all at 3.74 Å)", "energy_meV_per_magnetic_atom": 18.8}]}, "structure": {"cell": {"a": 5.009, "b": 5.35, "c": 8.937, "beta": 123.25}, "sites": [["Co", "2a", 0, 0, 0], ["Mn", "2d", 0.5, 0, 0.5], ["Sc", "4e", 0.2153, 0.0736, 0.7444], ["O", "4e", 0.1329, 0.1839, 0.436], ["O", "4e", 0.2432, 0.7052, 0.419], ["O", "4e", 0.4074, 0.0647, 0.2647]], "relaxed_in": "r²SCAN+U (U = 2.3 eV on Co and 1.7 eV on Mn)", "starting_structure": "a guess, made by putting other elements into a known structure and scaling its cell"}, "ground_state": {"method": "r²SCAN+U", "program": "dft", "energy_above_hull_meV_per_atom": 33}, "notes_on_the_results": {"notes": ["By their coarse meshes of k-points, the list's energies can be several meV off.", "The pairs that O bridges at over 140° are Co–O–Mn at 3.66 Å (141°).", "This is the lowest state found from 21 collinear starts. The list's distances and energies, per Co or Mn atom, are from rougher runs with fewer k-points, on the structure relaxed from parallel spins. An order that turns over less often, as with two layers up and two down, lies closer to parallel spins, at +1.2 meV per Co or Mn atom in the rougher runs, but isn't counted as the best other state. At least one more order whose period is longer than the shortest in its direction lies closer too, and isn't counted either. The list leaves out further states, from +4.9 up.", "The electrons with a U may settle in several states, and this is the lowest that a search found in this cell."]}}